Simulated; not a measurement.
{"formula": "ScSe", "space_group": "P-6m2", "property": "orbital make-up of the electronic states", "method": {"name": "r²SCAN, with Löwdin's projections of the states", "program": "our DFT code", "known_error": "In our tests on 61 crystals, our DFT code and VASP agreed within 0.05 eV on a centre and 1 point on a share nine times in ten, but another choice of orbitals often changes a share by 10 to 60% of itself, and typically moves a centre by 0.1 eV, or by 0.3 for an early metal's d and 0.7 for a metal's p."}, "notes": ["Our DFT code projects the states on free atoms' orbitals, made orthogonal by Löwdin's method, and our own script averages over energy, so counts and shares are approximate.", "A shell's centre is the mean energy of the middle 80% of its filled states, over all its element's atoms, and its marks are the means around their 10% and 90% points. Its count includes its share of the bonds, so a formally empty shell has one too.", "Energies are from the Fermi level, and states are counted down to −17 eV. A shell may have gaps between its marks, so its centre is a mean and needn't be a level. Weight in a distant band can pull a mark far out, and the centre too.", "Densities of states are of both spins, and are converged to about 5%, except beside narrow peaks and in dips. Those at the Fermi level are averaged over about 0.1 eV, so beside a steep edge they take in its tail.", "The rest of the states lies in shells that aren't named, such as most elements' outer s, or in no orbital, as between the atoms. Most metals' empty p shells aren't projected on, so their neighbours' counts and shares take in part of that weight.", "The d shell of Sc is wide enough to take in part of the neighbours' states, so its weight in the filled states and at the Fermi level can be too high.", "These states are calculated without spin–orbit coupling, which would split Se 4p.", "The remaining notes are on the crystal's structure and ground state.", "r²SCAN can give a metal moments that are too large, or that the real one lacks, and can choose the wrong order."], "caution": "The crystal's structure or ground state is in some doubt; see the notes after the results.", "structure": {"cell": {"a": 3.668, "c": 3.56}, "sites": [["Sc", "1a", 0, 0, 0], ["Se", "1d", "1/3", "2/3", 0.5]], "relaxed_in": "r²SCAN", "starting_structure": "a calculated one from the Alexandria database"}, "values": {"filled_shells": {"Sc 3d": {"electrons_per_atom": 1.9, "centre_eV": -2.73, "lower_mark_eV": null, "upper_mark_eV": -0.4}, "Se 4p": {"electrons_per_atom": 4.7, "centre_eV": -4.43, "lower_mark_eV": -6.0, "upper_mark_eV": -3.0}}, "states_at_the_fermi_level_per_eV_per_atom": 0.28, "mean_states_per_eV_per_atom_in_ranges_from_the_fermi_level": {"−1.5 to 0 eV": 0.33, "−0.3 to 0 eV": 0.26, "0 to 0.3 eV": 0.28, "0 to 1.5 eV": 0.58}, "shares_at_the_fermi_level_percent": {"Sc 3d": 89, "Se 4p": 3, "the rest": 8}, "states_at_the_fermi_level_per_eV_per_atom_of_its_element": {"Sc 3d": 0.49, "Se 4p": 0.019}}, "ground_state": {"method": "r²SCAN", "program": "our DFT code", "energy_above_hull_meV_per_atom": 62, "magnetic_order": "ferromagnetic"}, "notes_on_the_results": {"notes": ["Part of Sc 3d lies far down, among the s bands, which pull its lower mark down to −8.3 eV, so that isn't given as a value.", "Within 1.5 eV of the Fermi level the density of states, per eV and atom and averaged over about 0.1 eV, is highest (1.00) at +0.55 eV. Within 1.5 eV of the Fermi level it is lowest (0.007) at the lower end of that range.", "The remaining notes are on the crystal's structure and ground state.", "The crystal lies 62 meV per atom above another structure of this formula, one built by analogy with a form of ScTe, in space group P6_3/mmc.", "Another structure of this formula, a measured one (COD 1537916) in space group Fm-3m, lies 29 meV per atom below the crystal."]}, "run_times": {"this_property": ["Our DFT code, r²SCAN single point with density of states (2 atoms, 1,210 k-points, 7,938-point k-mesh for the density of states, spin-polarised): 39 s on 4 vCPUs (Intel Xeon)."]}}